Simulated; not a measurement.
{"formula": "BaLa2VN4", "space_group": "Cmcm", "property": "relaxed structure and formation energy", "method": {"name": "r²SCAN", "program": "dft", "known_error": "On magnetic metals in our tests, it missed measured formation enthalpies by 0.08 eV per atom and volumes by 2% on average. Its competing phases and elements may have used any of our builds. Put on one zero, their energies agreed within 0.13 meV per atom in nine of ten, but about one magnetic run in fifty ended in another state."}, "notes": ["A learned potential took the relaxation's first steps, and DFT finished it. No distortion of lower symmetry was looked for, except any that an order of spins or orbitals brings, so the crystal may be unstable against one.", "The hull is built from a list of measured and predicted phases of these elements, in the same method. Most of those were relaxed by a learned potential and then loosely by DFT, which in a few left the potential's cell as it was.", "In our tests the cohesive energies of 22 transition metals missed by 0.4 eV per atom on average, and a compound carries its elements' errors in proportion.", "The states at the Fermi level are averaged over about 0.1 eV.", "A label such as N1 counts that element's sites, in the structure's order.", "The formation energy is relative to bcc Ba, double hcp La, bcc V and N₂ molecules.", "Our list of phases has no other structure of this formula, so none was compared."], "caution": "Some of these results are doubtful; see the notes after them.", "values": {"formation_energy_eV_per_atom": -1.35, "energy_above_hull_meV_per_atom": 86, "cohesive_energy_eV_per_atom": 5.57, "band_gap_eV": 0.0, "states_at_fermi_level_per_eV_per_atom": 0.4, "unenhanced_sommerfeld_coefficient_mJ_per_K2_per_mol_of_atoms": 0.94, "density_g_per_cm3": 6.09, "volume_Å3_per_atom": 17.79, "magnetic_order": "ferromagnetic", "kind_of_order_is_decided_in_this_method": false, "net_moment_μB_per_formula_unit": 0.42, "dimensions_of_bonding": 3, "is_polar": false, "nearest_neighbours_Å": {"V–N": 1.77, "La–N": 2.5, "Ba–N": 3.01}, "neighbours": {"Ba": "8 N (4 at 3.01, 2 at 3.12 and 2 at 3.32 Å) [1 more N at 3.82 Å]", "La": "6 N at 2.50 to 2.69 Å, 2 V at 3.22 Å and 5 La (1 at 3.48, 2 at 3.58 and 2 at 3.68 Å) [LaN₆ octahedron, angles 69 to 101°]", "V": "4 N (2 at 1.77 and 2 at 2.00 Å, the nearest two 111° apart) and 4 La at 3.22 Å", "N1": "4 La at 2.50 Å and 2 Ba at 3.32 Å", "N2": "2 V at 2.00 Å (127° apart), 2 La at 2.62 Å and 2 Ba at 3.12 Å", "N3": "1 V at 1.77 Å, 3 La (1 at 2.59 and 2 at 2.69 Å) and 2 Ba at 3.01 Å"}, "shortest_distances_of_other_pairs_Å": {"Ba–V": 3.43, "Ba–Ba": 3.58, "V–V": 3.58}, "lowest_mixture_of_other_formulas": [{"formula": "Ba2VN3", "space_group": "Cmce", "share_of_atoms": 0.375, "formation_energy_eV_per_atom": -1.299, "structure_is_from": "the Materials Project"}, {"formula": "La2VN3", "space_group": "C2/c", "share_of_atoms": 0.375, "formation_energy_eV_per_atom": -1.508, "structure_is_by_analogy": true}, {"formula": "LaN", "space_group": "I4mm", "share_of_atoms": 0.25, "formation_energy_eV_per_atom": -1.531, "structure_is_from": "our own calculations"}], "energy_above_that_mixture_meV_per_atom": 86}, "structure": {"cell": {"a": 3.579, "b": 12.758, "c": 12.47}, "sites": [["Ba", "4c", 0, 0.09, 0.25], ["La", "8f", 0, 0.3697, 0.0411], ["V", "4c", 0, 0.8193, 0.25], ["N", "4a", 0, 0, 0], ["N", "4c", 0, 0.3897, 0.25], ["N", "8f", 0, 0.2592, 0.6328]], "relaxed_in": "r²SCAN", "before_relaxation": {"source": "a calculated one from the Alexandria database", "space_group": "Cmcm", "cell": {"a": 3.589, "b": 12.833, "c": 12.488}, "sites": [["Ba", "4c", 0, 0.0897, 0.25], ["La", "8f", 0, 0.3699, 0.0414], ["V", "4c", 0, 0.8197, 0.25], ["N", "4a", 0, 0, 0], ["N", "4c", 0, 0.39, 0.25], ["N", "8f", 0, 0.2589, 0.6318]]}}, "notes_on_the_results": {"notes": ["Through its 8 N, Ba shares faces with 2 Ba, edges with 10 La and 3 V, and corners with 2 Ba, 4 La and 2 V. Through its 6 N, La shares edges with 5 Ba, 5 La and 2 V, and corners with 2 Ba, 3 La (La–N–La 169 to 180°) and 1 V. Through its 4 N, V shares edges with 3 Ba and 4 La, and corners with 2 Ba, 2 La and 2 V (V–N–V 127°).", "The LaN in the mixture lies 12 meV per atom below a measured form, which is in space group Fm-3m (COD 1537959).", "The magnetic order is undecided, since the lowest states are too close to rank with confidence. DFT often gives a metal weak moments that the real one lacks, so this one's may not be real."]}, "run_times": {"relaxation_and_ground_state": ["The learned potential PET-OMat, first guess at the structure, which DFT may not use (16 atoms): 8 s on 4 vCPUs (Intel Xeon).", "r²SCAN single point, 2 runs (16 atoms): 16 s (180 k-points, light settings) and 22 s (48 k-points, spin-polarised) on 4 vCPUs (AMD EPYC).", "r²SCAN single point, 15 runs: from 14 s (16 atoms, 192 k-points, spin-polarised, light settings) to 1.8 min (64 atoms, 80 k-points, spin-polarised, light settings) on 16 vCPUs, summing to 8.4 min.", "r²SCAN relaxation, 2 runs (16 atoms, 225 k-points): 17 s (5 steps) and 30 s (spin-polarised, 6 steps) on 16 vCPUs (AMD EPYC).", "r²SCAN single point with band energies (16 atoms, 300 k-points, bands at 147 k-points, spin-polarised): 58 s on 16 vCPUs (AMD EPYC).", "Together these used 2.8 vCPU-hours."]}}